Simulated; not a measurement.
{"formula": "Zr8Ni3Au", "space_group": "C222", "property": "plasma frequency and Fermi velocity", "method": {"name": "r²SCAN", "program": "The DFT code and BoltzTraP2 26.3.1", "known_error": "In our tests on 28 metals, its plasma frequencies missed the measured ones by 13% in the median and were mostly too high, most of all in the magnets Fe and FeSn, at 1.7 and 2.6 times the measured."}, "notes": ["BoltzTraP2 interpolated the bands from 7725 irreducible k-points. The sums over the Fermi surface are at 300 K, without spin–orbit coupling. The plasma frequency is Drude's, unscreened. All electrons are taken to have one mean free path λ, which isn't calculated. Correlations that make electrons heavier are left out."], "values": {"plasma_frequency_eV": 2.46, "rms_fermi_velocity_1e5_m_per_s": 2.21, "resistivity_times_mean_free_path_1e-16_ohm_m2": 19.5, "lowest_plasma_frequency_eV": 2.25, "highest_plasma_frequency_eV": 2.76, "resistivity_times_mean_free_path_along_best_axis_1e-16_ohm_m2": 15.2, "resistivity_times_mean_free_path_along_worst_axis_1e-16_ohm_m2": 23.8}, "structure": {"cell": {"a": 5.265, "b": 9.316, "c": 9.319}, "sites": [["Zr", "4k", 0.25, 0.25, 0.5966], ["Zr", "4k", 0.25, 0.25, 0.9162], ["Zr", "8l", 0.2442, 0.4117, 0.2394], ["Ni", "2a", 0, 0, 0], ["Ni", "2b", 0, 0.5, 0], ["Ni", "2c", 0.5, 0, 0.5], ["Au", "2d", 0, 0, 0.5]], "relaxed_in": "r²SCAN", "starting_structure": "a calculated one, made by putting other elements into a structure from the Materials Project or the Crystallography Open Database and relaxing it with the learned potential PET-OMat"}, "ground_state": {"method": "r²SCAN", "program": "dft", "energy_above_hull_meV_per_atom": 28, "magnetic_order": "none"}, "notes_on_the_results": {"notes": ["The plasma frequency is 2.76 eV along a, 2.34 along b and 2.25 along c, with a root mean square of 2.46. On their own k-mesh, these sums have 0.90 states per eV and atom at the Fermi level.", "The resistivity times λ is 15.2 × 10⁻¹⁶ Ω m² along a, 21.5 along b and 23.8 along c, with a harmonic mean of 19.5."]}, "run_times": {"this_property": ["r²SCAN single point with band energies, 21 runs (12 atoms, 180 k-points): from 14 s (bands at 65 k-points) to 76 s (bands at 965 k-points) on 16 vCPUs (AMD EPYC), summing to 19 min.", "BoltzTraP2, band interpolation and Boltzmann transport, 5 runs (12 atoms, 14 bands): from 5 s (65 irreducible k-points) to 60 s (2,772 irreducible k-points) on 4 vCPUs (AMD EPYC), summing to 85 s.", "BoltzTraP2, band interpolation and Boltzmann transport (12 atoms, 14 bands, 7,725 irreducible k-points): 3.7 min on 32 vCPUs (AMD EPYC).", "Together these used 7.1 vCPU-hours."]}}